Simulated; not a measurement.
{"formula": "TlAgCaF6", "space_group": "P4_2nm", "property": "band gap", "method": {"name": "HSE06, without phonons or spin–orbit coupling, but for the values that name the coupling", "program": "dft", "known_error": "In our tests on 80 compounds of Cu or Ag, HSE06 missed the measured gap by 0.35 eV on average, and was usually too narrow."}, "notes": ["The change that spin–orbit coupling makes to the gap is from HSE06 made self-consistent with it.", "In our tests on five halides of Tl or Pb, HSE06's gap with the coupling was 0.4 to 1.0 eV narrower than the measured one."], "structure": {"cell": {"a": 5.243, "c": 10.767}, "sites": [["Tl", "2a", 0, 0, 0], ["Ag", "2a", 0, 0, 0.3338], ["Ca", "2a", 0, 0, 0.6662], ["F", "4c", 0.181, 0.181, 0.839], ["F", "4c", 0.1987, 0.1987, 0.1491], ["F", "4c", 0.2081, 0.2081, 0.5129]], "relaxed_in": "r²SCAN", "starting_structure": "a calculated one from the Alexandria database"}, "values": {"band_gap_eV": 2.65, "gap_type": "indirect", "valence_top_at": "X", "conduction_bottom_at": "Γ", "least_direct_gap_eV": 2.83, "least_direct_gap_at": "Γ", "band_gap_with_spin_orbit_eV": 2.6, "least_direct_gap_with_spin_orbit_eV": 2.76}, "ground_state": {"method": "r²SCAN", "program": "dft", "energy_above_hull_meV_per_atom": 49, "band_gap_eV": 1.24, "band_gap_with_spin_orbit_eV": 1.19, "magnetic_order": "none"}, "run_times": {"this_property": ["HSE06 single point with band energies, 2 runs (18 atoms): 10 s (16 k-points, bands at 1 k-point) and 68 s (75 k-points, bands at 5 k-points) on 16 vCPUs.", "HSE06+SOC single point with band energies (18 atoms, 16 k-points, bands at 1 k-point): 69 s on 32 vCPUs (Intel Xeon).", "Together these used 58 vCPU-minutes."]}}